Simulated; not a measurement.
{"property": "segregation of a dopant, solute or vacancy to a planar fault", "host": "Ag", "host_structure": "fcc", "fault": "coherent twin boundary on (1 1 1)", "guest": "S on a site of Ag", "series": ["Guests on sites of Ag at the coherent twin boundary on (1 1 1) in fcc Ag"], "definition": "A segregation energy is that of the cell with the guest at a site, less that with it at the reference, 7.1 Å from the fault's middle. A negative one means that the fault binds the guest.", "method": "r²SCAN in VASP 6.6.1, with plane waves and PAW, in a fixed periodic cell of 168 sites, in which the faults lie 17 Å apart and the guest 10.1 Å from its images. The learned potential PET-MAD, which knows no charge, relaxed 12 starts, with the guest or its neighbours pushed off each site. r²SCAN relaxed every atom, from each ideal site, with no shake to break a start's symmetry. It took the PAW files Ag and S, and our own optimiser moved the atoms. Any Bader charges are critic2's, on VASP's grid, and any moments are within the PAW spheres. The plane waves had a cutoff of 350 eV, with Gaussian smearing of 0.2 eV, and energies are taken to zero width. It was relaxed on 4×4×1 k-points, and its energy is on 6×6×2. Each final structure was run with and without spin, on the coarser mesh, and the lower state kept. PBEsol and RPBE repeated the main sites as single points on r²SCAN's structures, at 350 and 350 eV. The structures were scaled by 0.987 for PBEsol and 1.026 for RPBE, which brings the pure host to that functional's own volume. There is no spin–orbit coupling, and no vibration or temperature. Neighbours are listed out to 3.54 Å, or to 1.22 times the nearest one's distance if that is more. The clean fault's and the perfect crystal's values are from smaller cells, with their own meshes and cutoffs.", "known_errors": "No segregation energy has been checked directly. The changes that they imply in an intrinsic fault's energy missed their check against four measured alloys of Cu and Ag, with 5 to 10% of solute: all fell, as measured, but the median error was 75% (8 mJ/m²), and the three of Cu fell too far. Wider or longer cells, or denser k-meshes, moved the energies of ten substitutional solutes in nonmagnetic elemental metals by 0.005 eV (5%) on average, and at most by 0.02. Larger cells weren't tried in compounds. A search with three times the starts and no symmetry changed one of 13 cases drawn at random, none of them an interstitial, by over 0.01 eV. That was Ni in TiN, by 0.06, which can leave its site in several directions. A metal's expansion is an estimate, corrected by the finer mesh's stress and a guessed stiffness, and can differ by 0.05 Å from its relaxed structure's. Any checks and tests that are quoted were made in another program, our DFT code, on like cells. On six nonmagnetic solutes in metals, the two programs' segregation energies differed on average by 0.005 eV (6%) in r²SCAN, and 0.006 (9%) in PBEsol and RPBE.", "segregation_energy_on_the_site_nearest_the_fault's_middle_eV": {"r2SCAN": -0.024, "PBEsol": -0.04, "RPBE": -0.014}, "agreement": "The methods agree on the sign. They span 0.026, or 100% of their mean size.", "sites": [{"height_ang": 0.0, "segregation_energy_eV": {"r2SCAN": -0.024, "PBEsol": -0.04, "RPBE": -0.014}, "r2SCAN": {"without_the_guest": {"stacking": "hexagonal", "neighbours_ang": "6 Ag at 2.904, 6 Ag at 2.909"}, "neighbours_ang": "6 Ag at 2.917, 6 Ag at 2.923", "move_off_the_site_ang": 0.0, "bader_charge_e": -0.7, "segregation_on_the_coarser_mesh_eV": -0.016}}, {"height_ang": -2.38, "segregation_energy_eV": {"r2SCAN": -0.024, "PBEsol": -0.04, "RPBE": -0.014}, "r2SCAN": {"without_the_guest": {"stacking": "cubic", "neighbours_ang": "9 Ag at 2.904, 3 Ag at 2.909"}, "neighbours_ang": "3 Ag at 2.913, 6 Ag at 2.919, 3 Ag at 2.924", "move_off_the_site_ang": 0.01, "bader_charge_e": -0.7, "segregation_on_the_coarser_mesh_eV": -0.017}}, {"height_ang": -4.75, "segregation_energy_eV": {"r2SCAN": -0.001}, "r2SCAN": {"without_the_guest": {"stacking": "cubic", "neighbours_ang": "12 Ag at 2.905"}, "neighbours_ang": "12 Ag at 2.918", "move_off_the_site_ang": 0.0, "bader_charge_e": -0.7, "segregation_on_the_coarser_mesh_eV": 0.0}}, {"height_ang": -7.12, "role": "the reference", "stands_at_eV": 0.0, "r2SCAN": {"without_the_guest": {"stacking": "cubic", "neighbours_ang": "12 Ag at 2.905"}, "neighbours_ang": "12 Ag at 2.918", "move_off_the_site_ang": 0.0, "bader_charge_e": -0.7}}], "clean_fault_r2SCAN": {"energy_mJ_per_m2": 9.3, "expansion_along_the_normal_ang": 0.01, "volume_for_each_site_ang3": 17.33}, "perfect_crystal_r2SCAN": {"space_group": "Fm-3m (225)", "unstrained_cell_to_which_the_indices_refer": {"a_ang": 4.106, "b_ang": 4.106, "c_ang": 4.106, "alpha": 90.0, "beta": 90.0, "gamma": 90.0}, "bulk_modulus_at_fixed_shape_and_sites_GPa": 103}, "structures_r2SCAN": {"about": "The atoms are those nearest the guest, in Å from it, with z along the fault's normal.", "cell_ang": [[8.711, -5.029, 0.0], [0.0, 10.058, 0.0], [0.0, 0.0, 33.229]], "at_a_height_of_0.0_ang": ["S 0.000 0.000 0.000", "Ag 1.457 0.841 -2.384", "Ag 1.457 0.841 2.384", "Ag 0.000 -1.682 -2.384", "Ag 0.000 -1.682 2.384", "Ag -1.457 0.841 -2.384", "Ag -1.457 0.841 2.384", "Ag 1.464 2.530 0.000", "Ag 2.923 0.003 0.000", "Ag -1.459 -2.532 0.000", "Ag 1.459 -2.532 0.000", "Ag -2.923 0.003 0.000", "Ag -1.464 2.530 0.000", "Ag -2.912 -1.681 -2.381", "Ag -2.912 -1.681 2.381", "Ag 2.912 -1.681 -2.381", "Ag 2.912 -1.681 2.381", "Ag 0.000 3.363 -2.381", "Ag 0.000 3.363 2.381", "Ag -4.354 -2.514 0.000", "Ag 0.000 5.027 0.000", "Ag 4.354 -2.514 0.000", "Ag 2.898 3.351 -2.380", "Ag 2.898 3.351 2.380", "Ag 4.351 0.834 -2.380", "Ag 4.351 0.834 2.380", "Ag -1.453 -4.185 -2.380", "Ag -1.453 -4.185 2.380", "Ag 1.453 -4.185 -2.380", "Ag 1.453 -4.185 2.380"], "at_the_reference": ["S 0.000 0.000 0.000", "Ag 1.457 0.841 -2.383", "Ag -1.457 -0.841 2.383", "Ag 1.457 -0.841 2.383", "Ag 0.000 -1.683 -2.383", "Ag 0.000 1.683 2.383", "Ag -1.457 0.841 -2.383", "Ag 1.459 2.528 -0.001", "Ag 2.919 0.000 -0.001", "Ag -1.460 -2.528 -0.001", "Ag 1.460 -2.528 -0.001", "Ag -2.919 0.000 -0.001", "Ag -1.459 2.528 -0.001", "Ag 2.913 1.682 2.380", "Ag -2.913 -1.682 -2.380", "Ag 0.000 -3.364 2.380", "Ag 2.913 -1.682 -2.380", "Ag -2.913 1.682 2.380", "Ag 0.000 3.364 -2.380", "Ag -4.350 -0.833 2.374", "Ag 2.897 3.351 -2.374", "Ag -2.897 -3.351 2.374", "Ag 4.350 0.833 -2.374", "Ag -1.453 -4.184 -2.374", "Ag 2.897 -3.351 2.374", "Ag 1.453 -4.184 -2.374", "Ag 4.350 -0.833 2.374", "Ag -4.350 0.833 -2.374", "Ag -1.453 4.184 2.374", "Ag -2.897 3.351 -2.374"]}, "run_times": ["r²SCAN relaxation of the perfect crystal, in VASP (1 atoms): 360 s on 16 vCPUs (AMD EPYC).", "r²SCAN relaxation of a fault, with single points of it and of the perfect crystal, in VASP (14 atoms): 1,988 s on 32 vCPUs (AMD EPYC).", "a search of a guest's sites and forms on the learned potential PET-MAD (168 atoms): 49 s on 16 vCPUs (AMD EPYC).", "r²SCAN runs of the wide cell without a guest, in VASP, 2 runs (168 atoms): 3,967 to 20,328 s each on 32 vCPUs (Intel Xeon).", "r²SCAN relaxation and single point of a guest at one site, in VASP, 4 runs (168 atoms): 11,425 to 13,915 s each on 32 vCPUs (AMD EPYC, Intel Xeon).", "PBEsol search for the perfect crystal's volume, in VASP (1 atoms): 79 s on 16 vCPUs (AMD EPYC).", "PBEsol single points on r²SCAN's structures, in VASP, 3 runs (168 atoms): 4,397 to 11,068 s each on 32 vCPUs (AMD EPYC, Intel Xeon).", "RPBE search for the perfect crystal's volume, in VASP (1 atoms): 108 s on 16 vCPUs (AMD EPYC).", "RPBE single points on r²SCAN's structures, in VASP, 3 runs (168 atoms): 4,497 to 7,849 s each on 32 vCPUs (AMD EPYC, Intel Xeon)."]}